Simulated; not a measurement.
{"formula": "Pd2Cu3Ga8", "space_group": "Cmmm", "property": "electric field gradients and quadrupole couplings", "method": {"name": "r²SCAN", "program": "dft", "known_error": "In our tests on 74 crystals, 83 quadrupole couplings of various elements lay typically 10% from the measured ones, and within 25% four times in five, though small ones can be far off."}, "notes": ["The gradients are for atoms at rest. Vzz is the tensor's principal value of largest size. A coupling is the size of eQVzz/h, for the isotope's tabulated quadrupole moment Q (Stone, IAEA, INDC(NDS)-0833, 2021). A site's number counts its element's sites in the structure's order."], "caution": "Some of these results are doubtful; see the notes after them.", "structure": {"cell": {"a": 8.138, "b": 12.735, "c": 3.948}, "sites": [["Pd", "4i", 0, 0.2668, 0], ["Cu", "2a", 0, 0, 0], ["Cu", "4h", 0.2285, 0, 0.5], ["Ga", "4j", 0, 0.1388, 0.5], ["Ga", "4j", 0, 0.3961, 0.5], ["Ga", "8p", 0.2428, 0.1286, 0]], "relaxed_in": "r²SCAN", "starting_structure": "a calculated one from the Alexandria database"}, "values": {"sites": {"Pd": {"Vzz_1e21_V_per_m2": null}, "Cu1": {"Vzz_1e21_V_per_m2": 2.96, "asymmetry": 0.22, "Vzz_axis": "along b", "isotope": "63Cu", "quadrupole_coupling_size_MHz": 15.8, "highest_NQR_line_MHz": 7.94}, "Cu2": {"Vzz_1e21_V_per_m2": -0.44, "asymmetry": 0.51, "Vzz_axis": "along b", "isotope": "63Cu", "quadrupole_coupling_size_MHz": 2.36, "highest_NQR_line_MHz": 1.23}, "Ga1": {"Vzz_1e21_V_per_m2": 2.19, "asymmetry": 0.73, "isotope": "69Ga", "quadrupole_coupling_size_MHz": 9.05, "highest_NQR_line_MHz": 4.91}, "Ga2": {"Vzz_1e21_V_per_m2": -2.57, "asymmetry": 0.28, "isotope": "69Ga", "quadrupole_coupling_size_MHz": 10.6, "highest_NQR_line_MHz": 5.39}, "Ga3": {"Vzz_1e21_V_per_m2": -4.72, "asymmetry": 0.02, "isotope": "69Ga", "quadrupole_coupling_size_MHz": 19.5, "highest_NQR_line_MHz": 9.75}}}, "ground_state": {"method": "r²SCAN", "program": "dft", "energy_above_hull_meV_per_atom": 45, "magnetic_order": "none"}, "notes_on_the_results": {"notes": ["In 10²¹ V/m², Vzz comes out as −1.48 (asymmetry 0.33) at Pd. That isn't given as a value, since it changes much with the k-points.", "At Cu2, a coarser mesh of k-points changes the gradient by 22%.", "By Löwdin's projections, Cu1's d orbitals hold 9.71 electrons, and dxy + dx²−y² − (dxz + dyz)/2 − dz² is 0.00, with z along the axis of Vzz; Cu2's d orbitals hold 9.68 electrons, and dxy + dx²−y² − (dxz + dyz)/2 − dz² is +0.02, with z along the axis of Vzz. These counts move charge from anions to cations, so they compare only between sites with like neighbours, and to about 0.03 electron. A positive imbalance makes Vzz more positive, but uneven p orbitals, which aren't counted, often outweigh it.", "At Ga1, Ga2 and Ga3, a coarser mesh of k-points may change the gradient by up to a quarter, or by 0.04 × 10²¹ V/m² where it is small.", "The remaining notes are on the crystal's structure and ground state.", "The crystal's relaxation began in space group P2/m with 13 atoms in the primitive cell, and ended within 0.03 Å of the higher symmetry of space group Cmmm."]}, "run_times": {"this_property": ["r²SCAN single point with electric field gradients, 2 runs (13 atoms): 11 s (432 k-points) and 23 s (980 k-points) on 16 vCPUs (AMD EPYC).", "r²SCAN single point (13 atoms, 432 k-points): 20 s on 16 vCPUs (AMD EPYC).", "Together these used 14 vCPU-minutes."]}}